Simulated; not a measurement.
{"formula": "Er2Co2Al", "space_group": "Immm", "property": "electric field gradients and quadrupole couplings", "method": {"name": "r²SCAN", "program": "our DFT code", "known_error": "In our tests on 74 crystals, none a known magnet or with a U, 83 quadrupole couplings lay typically 10% from the measured ones, but small ones can be far off, and in four salts with nearly degenerate d orbitals Fe's Mössbauer splittings were mostly 1.6 to 3 times too large."}, "notes": ["The gradients are for atoms at rest. Vzz is the tensor's principal value of largest size. A coupling is the size of eQVzz/h, for the isotope's tabulated quadrupole moment Q (Stone, IAEA, INDC(NDS)-0833, 2021).", "The gradients are those of the magnetic state, whose order, uneven filling of the orbitals or slight distortion can give a site a gradient or an asymmetry that the structure's symmetry forbids. Where it makes a site's atoms differ, the largest is given. An NQR line leaves out the hyperfine field of that order, which would split it.", "In our tests on five metals of lanthanides with 4f in the core, each relaxed in both codes, our DFT code's and VASP's gradients at atoms other than the lanthanide and Pt differed by up to a quarter, and small ones and their asymmetries by more.", "Any hyperfine field from the 4f moments of Er is left out.", "The remaining notes are on the crystal's structure and ground state.", "Er is calculated as trivalent, with its 4f electrons held in the core, so their moment and levels are left out. Its PAW file is pslibrary's, regenerated with an added f projector that was set by agreement with VASP.", "r²SCAN puts the magnetic metals Cr, Fe and Co too low in energy beside many of their compounds, so one that has been made can seem unstable, most of all where that element is among its competing phases.", "r²SCAN can give a metal moments that are too large, or that the real one lacks, and can choose the wrong order."], "caution": "Some of these results are doubtful; see the notes after them.", "values": {"sites": {"Er": {"Vzz_1e21_V_per_m2": null}, "Co": {"Vzz_1e21_V_per_m2": 1.52, "asymmetry": 0.24, "isotope": "59Co", "quadrupole_coupling_size_MHz": 15.5, "highest_NQR_line_MHz": 3.29}, "Al": {"Vzz_1e21_V_per_m2": 2.76, "asymmetry": 0.78, "Vzz_axis": "along c", "isotope": "27Al", "quadrupole_coupling_size_MHz": 9.78, "highest_NQR_line_MHz": 2.68}}}, "structure": {"cell": {"a": 4.087, "b": 5.299, "c": 8.328}, "sites": [["Er", "4i", 0, 0, 0.2945], ["Co", "4g", 0, 0.2858, 0], ["Al", "2b", 0, 0.5, 0.5]], "relaxed_in": "r²SCAN", "starting_structure": "a calculated one from the Open Quantum Materials Database"}, "ground_state": {"method": "r²SCAN", "program": "our DFT code", "energy_above_hull_meV_per_atom": 5, "magnetic_order_without_4f_moments": "antiferromagnetic"}, "notes_on_the_results": {"notes": ["In 10²¹ V/m², Vzz comes out as −13.2 (asymmetry 0.87) at Er. That isn't given as a value, since the 4f electrons are frozen as a round shell, which leaves out their own gradient.", "By Löwdin's projections, Al's p orbital along the axis of Vzz holds 0.81 electrons, and the two across it 0.88 each on average. These counts move charge from anions to cations, so they compare only between sites with like neighbours, and to about 0.03 electron. In our tests an imbalance of under 0.2 electron followed the gradient poorly.", "At Co, a coarser mesh of k-points may change the gradient by up to a quarter, or by 0.04 × 10²¹ V/m² where it is small.", "Where the asymmetry is near 1, Vzz's sign and axis say little."]}, "run_times": {"this_property": ["Our DFT code, r²SCAN single point with electric field gradients, 2 runs (10 atoms, spin-polarised): 58 s (1,024 k-points) and 86 s (2,250 k-points) on 16 vCPUs (AMD EPYC).", "Our DFT code, r²SCAN single point (10 atoms, 576 k-points, spin-polarised): 25 s on 16 vCPUs (AMD EPYC).", "Together these used 45 vCPU-minutes."]}}